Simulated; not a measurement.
{"formula": "Lu3ScO6", "space_group": "R-3", "property": "Seebeck coefficient against doping and temperature", "of": {"carriers": "electrons"}, "method": {"name": "Boltzmann equation at a constant relaxation time, on HSE06's bands with spin–orbit coupling, as our own script fitted them to its levels and r²SCAN's", "program": "The DFT code and BoltzTraP2 26.3.1", "known_error": "In our only tests with gaps over 1 eV in r²SCAN, on three oxides and TiCoSb, whose gaps reach 2.2 eV, it fell short of all 14 measured coefficients, typically by a third."}, "notes": ["BoltzTraP2 interpolated the bands from 70 k-points that symmetry leaves distinct, and misses further points near the edges by about 1 meV.", "Each mass is that of one parabolic band with as many electrons and the same conductivity or Seebeck coefficient.", "The values without an axis are for grains of all orientations side by side.", "While one sign of carrier conducts, the coefficient depends on how the relaxation time changes with energy, and not on its length. The second set of values has scattering in proportion to the density of states, which in doped crystals missed measurements by more, nearly always falling short, and sometimes had the wrong sign.", "The highest power factor is sought among the dopings of 10¹⁷ to 10²¹ per cm³ that give the coefficient the carriers' own sign, and leave the Fermi level within 0.5 eV of the gap.", "Doping only moves the Fermi level in the static crystal's bands, which is crude at 10²¹ per cm³. Phonon drag and polarons are left out, and whether the crystal can be so doped or so heated isn't calculated.", "The remaining notes are on the crystal's structure and ground state.", "The gap in r²SCAN is typically 20 to 30% too narrow, by our tests."], "caution": "Some of these results are doubtful; see the notes after them.", "values": {"net_doping_per_cm3": [1e+18, 1e+19, 1e+20, 1e+21], "seebeck_coefficient_microvolt_per_K": {"300 K": [-389, -200, -63, null], "600 K": [-481, -286, -116, null], "900 K": [-534, -337, -155, null]}, "seebeck_coefficient_with_scattering_by_density_of_states_microvolt_per_K": {"300 K": [-340, -156, -38, null], "600 K": [-429, -236, -77, null], "900 K": [-481, -285, -108, null]}, "seebeck_coefficient_by_axis_microvolt_per_K": {"a": {"300 K": [-389, -199, -62, null], "600 K": [-480, -285, -114, null], "900 K": [-533, -336, -154, null]}, "c": {"300 K": [-390, -201, -64, null], "600 K": [-482, -287, -117, null], "900 K": [-536, -340, -157, null]}}, "conductivity_over_relaxation_time_1e18_per_ohm_m_s": {"300 K": [0.062, 0.61, 5.7, null], "600 K": [0.059, 0.59, 5.6, null], "900 K": [0.056, 0.56, 5.3, null]}, "conductivity_over_relaxation_time_by_axis_1e18_per_ohm_m_s": {"a": {"300 K": [0.059, 0.59, 5.4, null], "600 K": [0.056, 0.56, 5.3, null], "900 K": [0.053, 0.53, 5.0, null]}, "c": {"300 K": [0.066, 0.66, 6.3, null], "600 K": [0.064, 0.64, 6.1, null], "900 K": [0.062, 0.61, 5.9, null]}}, "fermi_level_above_the_conduction_band_bottom_eV": {"300 K": [-0.05, 0.02, 0.16, null], "600 K": [-0.16, -0.03, 0.15, null], "900 K": [-0.29, -0.11, 0.12, null]}, "conductivity_mass_in_electron_masses": {"300 K": [0.46, 0.46, 0.49, null], "600 K": [0.48, 0.48, 0.51, null], "900 K": [0.5, 0.5, 0.53, null]}, "seebeck_mass_in_electron_masses": {"300 K": [0.44, 0.45, 0.46, null], "600 K": [0.45, 0.45, 0.46, null], "900 K": [0.46, 0.46, 0.46, null]}, "highest_power_factor_over_relaxation_time_1e10_W_per_m_K2_s": {"300 K": 2.7, "600 K": 7.5, "900 K": 13}, "doping_at_that_power_factor_per_cm3": {"300 K": 3e+19, "600 K": 7e+19, "900 K": 1e+20}, "seebeck_coefficient_at_that_power_factor_microvolt_per_K": {"300 K": -130, "600 K": -135, "900 K": -147}, "gap_of_these_bands_eV": 5.92}, "structure": {"cell": {"a": 9.266, "c": 10.786}, "sites": [["Lu", "18f", 0.0411, 0.2666, 0.2062], ["Sc", "3a", 0, 0, 0], ["Sc", "3b", 0, 0, 0.5], ["O", "18f", 0.0258, 0.2112, 0.4024], ["O", "18f", 0.0279, 0.1865, 0.8771]], "relaxed_in": "r²SCAN", "starting_structure": "a guess, made by putting other elements into another crystal's structure, and relaxing or resizing it with learned potentials"}, "ground_state": {"method": "r²SCAN", "program": "dft", "energy_above_hull_meV_per_atom": 0, "magnetic_order": "none"}, "notes_on_the_results": {"notes": ["The bands are r²SCAN's, corrected by a fit to HSE06's own levels at 48 k-points. Near the edges the fit misses a point that is left out of it by about 13 meV, on average.", "The bands have a gap of 5.92 eV, against a gap of 4.61 eV in r²SCAN with spin–orbit coupling.", "Within 0.3 eV of their bottom, the conduction bands have minima at Γ (one valley). Near the valence band's top the fit misses one of HSE06's own levels by 78 meV.", "A null Seebeck coefficient at one doping is where the Fermi level would lie over 0.5 eV beyond the gap, which wasn't calculated."]}, "run_times": {"this_property": ["r²SCAN+SOC single point with band energies, 5 runs (20 atoms, 54 k-points): from 15 s (bands at 3 k-points) to 39 s (bands at 43 k-points) on 16 vCPUs (AMD EPYC), summing to 2.0 min.", "Gaussian-process model of a hybrid's correction to the bands, 4 runs: 1 to 2 s each on 4 vCPUs (Intel Xeon), summing to 6 s.", "HSE06+SOC single point with band energies, 7 runs (20 atoms, 3×3×3 k-mesh, bands at 6 k-points, light settings): 91 s to 2.4 min each on 32 vCPUs (AMD EPYC), summing to 15 min.", "BoltzTraP2, band interpolation and Boltzmann transport (20 atoms, 29 bands, 70 irreducible k-points): 6 s on 4 vCPUs (Intel Xeon).", "BoltzTraP2, band interpolation and search for valleys (20 atoms, 29 bands, 70 irreducible k-points): 2 s on 4 vCPUs (Intel Xeon).", "Together these used 8.3 vCPU-hours."]}}